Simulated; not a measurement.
{"formula": "Mg2SiO4", "space_group": "Cmc2_1", "property": "point defect", "of": {"defect": "Al on Si's site"}, "method": {"name": "r²SCAN supercell at one k-point, searched from several starting structures in PBEsol, corrected for its size, and set against HSE06's band edges", "program": "VASP 6.6.1, with our DFT code for the band edges and the permittivity, and pydefect 0.10.1 for the correction", "known_error": "Twenty-four acceptors' levels were 0.26 eV from measured ones on average, and mostly too deep, and localised holes were up to 0.8 eV too deep; formation energies were 0.5 eV off for Schottky and Frenkel pairs, nearly all in halides, and a like calculation of neutral oxygen vacancies was 0.8 eV off."}, "notes": ["Charges from +1 to −1 were calculated, in a supercell of 112 atoms whose images lie 10.9 Å apart. There, at one mean-value k-point, away from Γ, VASP relaxed nine defect structures with PBEsol, and then, with r²SCAN, the best at each charge that the defect held. A relaxation stops, often at its first step in the second functional, once it is predicted to gain under 4 meV more in the first or 8 meV in the second, and that gain is counted. One that runs out of steps may have up to 50 meV left. The size correction (after Kumagai and Oba) uses a static permittivity of 10.6 to 18.4 by axis.", "The remaining notes are on the crystal's structure and ground state.", "The gap in r²SCAN is typically 20 to 30% too narrow, by our tests."], "caution": "Some of these results are doubtful; see the notes after them.", "structure": {"cell": {"a": 2.765, "b": 9.376, "c": 9.366}, "sites": [["Mg", "4a", 0, 0.1091, 0], ["Mg", "4a", 0, 0.3613, 0.169], ["Si", "4a", 0, 0.373, 0.8143], ["O", "4a", 0, 0.0061, 0.253], ["O", "4a", 0, 0.2477, 0.361], ["O", "4a", 0, 0.2946, 0.642], ["O", "4a", 0, 0.4548, 0.9776]], "relaxed_in": "r²SCAN", "starting_structure": "a calculated one from the Materials Project"}, "values": {"host_band_gap_eV": 6.74, "stable_charges": [0, -1], "further_charges_may_be_stable": true, "transition_levels": [{"charges": "0/-1", "above_valence_band_eV": 1.53, "below_conduction_band_eV": 5.21, "kind": "hole localised at the defect"}], "formation_energy_with_fermi_level_at_valence_band_top_eV": {"0": 0.38, "-1": 1.91}, "formation_energy_with_fermi_level_in_mid_gap_eV": -1.46, "growth_for_these_energies": {"favours_the_defect": "most", "chemical_potentials_from_elements_at_0_K_eV": {"Al": -6.55, "Si": -6.89}, "in_equilibrium_with": ["the phases into which the crystal would decompose, in its place", "solid Mg₁₄Si₅O₂₄", "solid MgSiO₃ from the Materials Project", "solid MgAl₂O₄ from the Materials Project", "solid Mg₃₂Si₁₆O₆₃(O₂)"]}, "unpaired_electrons": {"0": 1, "-1": 0}, "capture_of_a_carrier": {"charge_before": 0, "captures": "electron", "zero_phonon_line_eV": 5.21, "relaxation_energy_eV": 1.46, "mean_phonon_energy_meV": 70, "huang_rhys_factor": 20.8, "classical_barrier_to_nonradiative_capture_eV": 2.4, "emission_peak_if_radiative_eV": 3.75, "emission_width_at_300_K_eV": 0.81}}, "ground_state": {"method": "r²SCAN", "program": "our DFT code", "energy_above_hull_meV_per_atom": 208, "magnetic_order": "none"}, "notes_on_the_results": {"notes": ["Aligned by the mean electrostatic potential, HSE06's valence-band top lies 0.91 eV below r²SCAN's, and its conduction-band bottom 0.12 eV above r²SCAN's, whose gap is 5.71 eV with the supercell's settings. Unless it is said below, a deep level stays put while those edges move, so its depth changes by that edge's shift.", "At the level (0/−1) the hole is localised on a single O (one with 1 Al and 3 Mg neighbours). Its energy is taken from the orbital that it empties, in the distorted cell with that orbital filled, since r²SCAN would spread it out, and moves with the valence-band top from r²SCAN to HSE06. It isn't known whether the defect can turn positive, since no starting structure put a second hole into the first one's distortion.", "At a charge of −1, it has 6 O at 1.80 to 1.97 Å, where Si had 6 O at 1.71 to 1.88 Å. At a charge of 0 the defect has the localised hole. 74% of its orbital is on one O, with 15% in all on two more O nearby. The first O's bond to Al, of 1.80 Å, lengthens by 0.09 Å, and its 3 bonds to Mg, of 1.96 Å, lengthen by between 0.08 and 0.17 Å.", "These energies put the crystal 180 meV per atom above its competing phases of other formulas, so it is taken as level with them, which narrows the chemical potentials' range or fixes them.", "At a charge of 0 the defect can capture an electron from the conduction-band bottom, which frees 5.21 eV. The atoms then move, by 1.8 amu^½ Å in mass-weighted distance, and give 1.46 eV to phonons, so the emission peaks at 3.75 eV. Of that relaxation, 0.49 eV is the correction for the cell's size, mostly for the ions' polarisation beyond it. The motion and its forces are only those within the cell. By the forces that set off that motion, the phonons' mean energy is 70 meV, and so the Huang–Rhys factor is 21. That makes the band 0.76 eV wide at half its height in the cold, and 0.81 eV at 300 K. The two states' parabolas cross 2.4 eV up, which is the classical barrier to capture without light. Any error in HSE06's gap passes into these energies. Stiff modes rule the phonons' mean energy, so the Huang–Rhys factor is a lower bound. The electron is taken from its band's edge, though by this method it first traps itself in this crystal, by 0.50 eV, which would lower the zero-phonon line by as much. In our tests in GaN, this method's emission peaks were 0.15 to 0.9 eV too low.", "By this method a hole also traps itself in the perfect crystal, by 0.96 eV, so no more than the rest of its depth binds it to the defect.", "With the Fermi level at the valence-band top, the formation energy is 1.41 eV at a charge of +1. By these runs that charge is never stable, and in a larger cell the defect may not keep it.", "O₂ is taken as no richer than at 1000 K and 1 bar, and all else is at 0 K. With the Fermi level less than 4.83 eV below the conduction-band bottom its energy is below zero, so it would form until it had pushed the Fermi level back. No growth is in equilibrium with so unstable a crystal. Its own atoms' chemical potentials are on average 0.18 eV higher than those that are used, and one element's may be many times that, which would shift the formation energies, but not the levels.", "Only the nearest neighbours are listed, so longer bonds may be left out. HSE06 often makes so wide a gap too narrow, by a few tenths of an eV or, in the widest, by over 2 eV, so levels may lie further from one edge or both than is given, and one just inside the true gap may be missed. The edges' error also passes into the formation energies of charged states, and of those with a shallow or localised carrier.", "The remaining notes are on the crystal's structure and ground state.", "The crystal lies 208 meV per atom above another structure of this formula, a measured one (COD 9014297) in space group Pnma."]}, "run_times": {"this_property": ["Our DFT code, r²SCAN single point (14 atoms, 80 k-points): 11 s on 4 vCPUs (AMD EPYC).", "Our DFT code, HSE06 single point with band energies (14 atoms, 40 k-points, bands at 1 k-point): 22 s on 16 vCPUs (AMD EPYC).", "Our DFT code, r²SCAN single point with band energies (14 atoms, 225 k-points, bands at 4 k-points): 17 s on 4 vCPUs (AMD EPYC).", "Our DFT code, r²SCAN DFPT Γ-point phonons, permittivity and Born charges with their ground state (14 atoms, 80 k-points, further k-points of its own for the field's response): 29 s on 16 vCPUs (AMD EPYC).", "pydefect, finite-size charge corrections, 14 runs: 2 to 3 s each on 4 vCPUs (AMD EPYC), summing to 35 s.", "Its runs, timed or not, include those on the perfect crystal, and any on an element, but not those behind its hull of competing phases."]}}